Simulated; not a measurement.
{"formula": "Li2CoGaF8", "space_group": "Cmmm", "property": "magnetic ground state among collinear orders", "method": {"name": "r²SCAN+U (U = 2.3 eV on Co)", "program": "dft", "known_error": "On oxides and halides with a U in our tests, it told rightly whether a magnet has a net moment or is an antiferromagnet in 158 of 184, missed measured ordered moments by 0.3 μB on average, and gave an order to 10 of 11 that really have none. Its competing phases and elements may have used any of our builds. Put on one zero, their energies agreed within 0.13 meV per atom in nine of ten, but about one magnetic run in fifty ended in another state."}, "notes": ["The moments are spins alone, and a site's is that within a sphere whose radius is about 0.4 of its atom's shortest bond.", "A label such as F1 counts that element's sites, in the structure's order.", "In our tests on five chlorides and bromides, the gap in r²SCAN with a U was up to 1.5 eV too narrow. We have tested no fluoride, whose gap may be several eV too narrow."], "caution": "Some of these results are doubtful; see the notes after them.", "structure": {"cell": {"a": 6.301, "b": 6.601, "c": 6.027}, "sites": [["Li", "4k", 0, 0, 0.2582], ["Co", "2b", 0.5, 0, 0], ["Ga", "2c", 0.5, 0, 0.5], ["F", "4g", 0.2108, 0, 0], ["F", "4h", 0.2086, 0, 0.5], ["F", "8n", 0, 0.3096, 0.2552]], "relaxed_in": "r²SCAN+U (U = 2.3 eV on Co)", "starting_structure": "a calculated one from the Alexandria database"}, "values": {"magnetic_order": "antiferromagnetic", "kind_of_order_is_decided_in_this_method": true, "net_moment_μB_per_formula_unit": 0.0, "site_moments_μB": {"Co": [3.09, -3.09], "F1": [0.17, -0.17], "F3": [0.07, -0.07]}, "list_of_orders": [{"order": "the ground state's order (spins opposed in half of the Co–Co pairs at 4.56 Å and all at 6.03 Å)", "energy_meV_per_magnetic_atom": -2.5}, {"order": "spins opposed in half of the Co–Co pairs at 4.56 Å and none at 6.03 Å", "energy_meV_per_magnetic_atom": -2.0}, {"order": "spins opposed in none of the Co–Co pairs at 4.56 Å and all at 6.03 Å", "energy_meV_per_magnetic_atom": -0.5}, {"order": "spins opposed in all of the Co–Co pairs at 4.56 Å and all at 6.03 Å", "energy_meV_per_magnetic_atom": -0.3}, {"order": "parallel spins", "energy_meV_per_magnetic_atom": 0}]}, "ground_state": {"method": "r²SCAN+U", "program": "dft", "energy_above_hull_meV_per_atom": 1}, "notes_on_the_results": {"notes": ["By their coarse meshes of k-points, the list's energies can be several meV off.", "Spins are opposed in half of the Co–Co pairs at 4.56 Å and in all at 6.03 Å. The spins form alternating (111) layers, 3.6 Å apart.", "This is the lowest state found from seven collinear starts. The list's distances and energies, per Co, are from rougher runs with fewer k-points, on the structure relaxed from parallel spins. With the full k-points, and relaxed only where that promised a gain, this state lies 2.5 meV per Co below parallel spins. Relaxing this order promised next to no gain, so its structure is the one to which the parallel start relaxed. The list leaves out further states, from +0.2 up.", "The electrons with a U may settle in several states, and this is the lowest that a search found in this cell."]}}